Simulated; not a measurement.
{"formula": "Ba3O2Cl", "space_group": "C2/m", "property": "orbital make-up of the electronic states", "method": {"name": "r²SCAN+rVV10, with Löwdin's projections of the states", "program": "our DFT code", "known_error": "In our tests on 61 crystals, our DFT code and VASP agreed within 0.05 eV on a centre and 1 point on a share nine times in ten, but another choice of orbitals often changes a share by 10 to 60% of itself, and typically moves a centre by 0.1 eV, or by 0.3 for an early metal's d and 0.7 for a metal's p."}, "notes": ["Our DFT code projects the states on free atoms' orbitals, made orthogonal by Löwdin's method, and our own script averages over energy, so counts and shares are approximate.", "A shell's centre is the mean energy of the middle 80% of its filled states, over all its element's atoms, and its marks are the means around their 10% and 90% points. Its count includes its share of the bonds, so a formally empty shell has one too.", "What a shell has below the lowest energy that is counted, as in the 2s bands of N, O and F, is left out, so its count can be short.", "Energies are from the valence-band top, and states are counted down to −12 eV, or −17 for Ba 5p. A shell may have gaps between its marks, so its centre is a mean and needn't be a level. Weight in a distant band can pull a mark far out, and the centre too.", "The shares of the highest filled and the lowest empty state are means over any states that are degenerate with them. Those within 0.3 eV can differ, since a flatter band nearby can outweigh that state.", "The empty d shell of Ba is projected on for the shares, and not for the counts.", "The d shell of Ba is wide enough to take in part of the neighbours' states, so its weight in the filled states can be too high.", "These states are calculated without spin–orbit coupling, which would split Ba 5p.", "The remaining notes are on the crystal's structure and ground state.", "r²SCAN+rVV10 can choose the wrong magnetic order, or give one to a crystal that really has none."], "caution": "Some of these results are doubtful; see the notes after them.", "structure": {"cell": {"a": 22.197, "b": 4.241, "c": 8.198, "beta": 98.49}, "sites": [["Ba", "4i", 0.065, 0, 0.373], ["Ba", "4i", 0.2425, 0, 0.8005], ["Ba", "4i", 0.4122, 0, 0.1748], ["O", "4i", 0.0497, 0, 0.6632], ["O", "4i", 0.3011, 0, 0.0848], ["Cl", "4i", 0.3291, 0, 0.5062]], "relaxed_in": "r²SCAN+rVV10", "starting_structure": "a calculated one from the Alexandria database"}, "values": {"filled_shells": {"Ba 5p": {"electrons_per_atom": 5.8, "centre_eV": -13.4, "lower_mark_eV": -13.9, "upper_mark_eV": -12.6}, "O 2p": {"electrons_per_atom": 5.3, "centre_eV": -3.17, "lower_mark_eV": -3.6, "upper_mark_eV": -2.7}, "Cl 3p": {"electrons_per_atom": 5.7, "centre_eV": -5.33, "lower_mark_eV": -5.6, "upper_mark_eV": -5.1}}, "shares_within_0.3_eV_of_the_valence_band_top_percent": {"Ba 5d": 47, "O 2p": 4, "Cl 3p": 2, "the rest": 46}, "shares_within_0.3_eV_of_the_conduction_band_bottom_percent": {"Ba 5d": 66, "O 2p": 3, "Cl 3p": 2, "the rest": 30}, "shares_of_the_highest_filled_state_percent": {"Ba 5d": 49, "O 2p": 6, "Cl 3p": 3, "the rest": 43}, "shares_of_the_lowest_empty_state_percent": {"Ba 5d": 65, "Cl 3p": 2, "O 2p": 1, "the rest": 32}}, "ground_state": {"method": "r²SCAN+rVV10", "program": "our DFT code", "energy_above_hull_meV_per_atom": 55, "magnetic_order": "antiferromagnetic"}, "notes_on_the_results": {"notes": ["The highest energy at which Ba 5p holds most of the states is −12.47 eV, and the next band begins 6.75 eV above that.", "The rest of the states lies in shells that aren't named, such as most elements' outer s, or in no orbital, as between the atoms. At the valence-band top it is so large that the named shells are a poor description. Most metals' empty p shells aren't projected on, so their neighbours' counts and shares take in part of that weight.", "The remaining notes are on the crystal's structure and ground state.", "Each spin is spread over several atoms or lies between them. The spin density's absolute value adds up to 0.61 μB per formula unit, and the moments within atomic spheres, without their signs, to 0.02. The state that counts as parallel spins has a net moment of 0.49 μB per formula unit."]}, "run_times": {"this_property": ["Our DFT code, r²SCAN+rVV10 single point with density of states, 4 runs (24 atoms, 48 k-points, 245-point k-mesh for the density of states, spin-polarised): 4.8 to 9.1 min each on 16 vCPUs (Intel Xeon), summing to 29 min.", "Of these, the runs added for the analysis of the shells (methods run: r²SCAN+rVV10) used 4.1 vCPU-hours.", "A calculation may also rest on runs that weren't added for it."]}}